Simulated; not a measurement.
{"formula": "WTe2", "space_group": "P6_3/mmc", "property": "core-level binding energy in X-ray photoemission", "of": {"line": "W 4f7/2"}, "method": {"name": "HSE06 without the valence electrons' spin–orbit coupling, with a core electron taken out of one atom in a supercell of 54 atoms, and the valence electrons relaxed (ΔSCF)", "program": "dft", "known_error": "In our tests without moments, this calculation in HSE06 put 15 measured lines of elements past Ti too low by 0.4 to 2.8 eV, so only differences between one element's crystals should be set against measurements."}, "notes": ["The hole leaves the supercell charged. The DFT code adds 0.10 eV for its periodic images, with the electrons' permittivity of 8.2 to 17.6 that it gives in r²SCAN.", "Counted from the valence band's top, an energy tells as much of that top as of the atom's charge, and a spectrum that is counted from the Fermi level would lie higher.", "If the valence band's top is mainly of the p states of Te, spin–orbit coupling would raise it, and the energy with it, by tenths of an eV.", "The energies are the calculation's own, with no measured line to set their scale. In the supercell, the DFT code's search for a lower state of the electrons was off. Satellites, vibrations and surfaces are left out.", "The remaining notes are on the crystal's structure and ground state.", "A real form can lie above another if it is made at high pressure or temperature. DFT can also misrank two forms, as r²SCAN puts rutile above anatase, and hcp Co above bcc.", "Without spin–orbit coupling, a narrow gap in r²SCAN+rVV10 of a compound of Sb, Te, Hg or Tl can be too wide as well as too narrow.", "With spin–orbit coupling a gap in r²SCAN+rVV10 is usually too narrow, so it needn't be nearer the real one than the gap without."], "caution": "The crystal's structure or ground state is in some doubt; see the notes after the results.", "values": {"binding_energy_from_the_valence_band_top_eV": 31.31, "counted_from": "the valence band's top"}, "structure": {"cell": {"a": 3.539, "c": 14.212}, "sites": [["W", "2c", "1/3", "2/3", 0.25], ["Te", "4f", "1/3", "2/3", 0.6234]], "relaxed_in": "r²SCAN+rVV10", "starting_structure": "a calculated one from the Materials Project"}, "ground_state": {"method": "r²SCAN+rVV10", "program": "dft", "energy_above_hull_meV_per_atom": 30, "magnetic_order": "none"}, "notes_on_the_results": {"notes": ["The same calculation in plain r²SCAN gives 32.02 eV. Part of that difference is the core's own, and alike in all of the element's crystals.", "The remaining notes are on the crystal's structure and ground state.", "The crystal lies 30 meV per atom above another structure of this formula, one from the Materials Project in space group Pmn2_1."]}, "run_times": {"this_property": ["HSE06 single point (6 atoms, 72 k-points): 47 s on 16 vCPUs (Intel Xeon).", "r²SCAN DFPT permittivity and Born charges with their ground state (6 atoms, 300 k-points, further k-points of its own for the field's response): 23 s on 16 vCPUs (AMD EPYC).", "pydefect, image-charge correction: 2 s on 4 vCPUs (AMD EPYC).", "HSE06 ΔSCF core-level binding energy from a ground state and a spin-polarised core-hole run (54 atoms, 2×2×2 k-mesh): 20 min on 32 vCPUs (AMD EPYC).", "r²SCAN+rVV10 single point (6 atoms, 72 k-points): 7 s on 4 vCPUs (AMD EPYC).", "r²SCAN single point (6 atoms, 72 k-points): 4 s on 4 vCPUs (AMD EPYC).", "r²SCAN ΔSCF core-level binding energy from a ground state and a spin-polarised core-hole run (54 atoms, 2×2×2 k-mesh): 2.2 min on 16 vCPUs (AMD EPYC).", "Together these used 12 vCPU-hours."]}}